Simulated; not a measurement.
{"formula": "CdIn2S4", "space_group": "Fd-3m", "property": "elastic stiffness", "method": {"name": "r²SCAN, from the stresses under strains of about 1% with the atoms relaxed, at 0 K", "program": "dft", "known_error": "In our tests of r²SCAN on semiconductors and insulators without moments, the bulk modulus was typically 6% from the measured one (167 crystals), and the shear modulus 4%, mostly too high (57)."}, "notes": ["The constants are the independent ones, in Voigt's notation.", "The first three moduli are a polycrystal's, as Hill's means of Reuss's and Voigt's bounds, and they give the sound speeds and the Debye temperature. The hydrostatic bulk modulus is a single crystal's, in the limit of zero pressure. The minimum conductivity is Cahill's estimate of what vibrations alone would carry in the same solid fully disordered, at high temperature, and isn't the crystal's.", "An elastically stable crystal can still have unstable vibrations.", "The remaining notes are on the crystal's structure and ground state.", "The gap in r²SCAN is typically 20 to 30% too narrow, by our tests."], "caution": "Some of these results are doubtful; see the notes after them.", "structure": {"origin_choice": 2, "cell": {"a": 10.919}, "sites": [["Cd", "8a", 0.125, 0.125, 0.125], ["In", "16d", 0.5, 0.5, 0.5], ["S", "32e", 0.2595, 0.2595, 0.2595]], "relaxed_in": "r²SCAN", "starting_structure": "a measured one from the Crystallography Open Database"}, "values": {"bulk_modulus_GPa": 73.5, "shear_modulus_GPa": 24.5, "young_modulus_GPa": 66.1, "poisson_ratio": 0.35, "elastically_stable": true, "elastic_constants_GPa": {"C11": 89.9, "C12": 65.2, "C44": 38.7}, "density_g_per_cm3": 4.8, "hydrostatic_bulk_modulus_GPa": 73.5, "bulk_modulus_bounds_GPa": [73.5, 73.5], "shear_modulus_bounds_GPa": [20.8, 28.2], "universal_anisotropy_index": 1.8, "bulk_over_shear_modulus": 3.0, "young_moduli_along_x_y_z_GPa": [35.1, 35.1, 35.1], "linear_compressibilities_along_x_y_z_per_TPa": [4.54, 4.54, 4.54], "longitudinal_sound_speed_km_per_s": 4.7, "transverse_sound_speed_km_per_s": 2.26, "mean_sound_speed_km_per_s": 2.54, "debye_temperature_K": 265, "minimum_lattice_thermal_conductivity_W_per_m_K": 0.63}, "measured": ["The measured bulk modulus is 78 GPa (quoted by Krasnenko and Brik, arXiv:1310.3228, 2013).", "Crystals usually soften as they warm, so a modulus that is measured at room temperature tends to lie below the true one at 0 K.", "Measured: C11 121.5 GPa (spinel, 300 K, Brillouin scattering).", "Measured: C12 24.6 GPa (spinel, 300 K, Brillouin scattering).", "Measured: C44 25.7 GPa (spinel, 300 K, Brillouin scattering).", "Measured: Debye temperature 480 K (200 K, calorimetric, effective value from heat capacity at this temperature).", "Measured: bulk modulus 78 GPa (powder, high-pressure X-ray diffraction).", "Measured: density 4.93 g/cm³ (spinel).", "Measured: density 5 g/cm³."], "ground_state": {"method": "r²SCAN", "program": "dft", "energy_above_hull_meV_per_atom": 0, "magnetic_order": "none"}, "notes_on_the_results": {"notes": ["The crystal is so anisotropic that its polycrystal's shear modulus, and what follows from that, is only a rough guide.", "The remaining notes are on the crystal's structure and ground state.", "Learned potentials relaxed some other structures of this formula and put them higher, and DFT didn't calculate them, so one may still be lower."]}, "run_times": {"this_property": ["r²SCAN relaxation in a fixed cell for the elastic constants, 2 runs (14 atoms, 4×4×4 k-mesh, 3 steps): 11 s each on 16 vCPUs (AMD EPYC).", "r²SCAN relaxation in a fixed cell for the elastic constants (14 atoms, 4×4×4 k-mesh, 1 step): 10 s on 4 vCPUs (AMD EPYC).", "Together these used 6.5 vCPU-minutes."]}}